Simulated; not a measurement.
{"formula": "Al2Sn(BO3)2F2", "space_group": "I4_1/amd", "property": "lattice thermal conductivity", "of": {"temperature_K": 600}, "method": {"name": "the phonons' Boltzmann equation with three-phonon, four-phonon and isotope scattering, and wave-like tunnelling between branches, on forces from r²SCAN", "program": "The DFT code, phono3py 4.13 and FourPhonon 1.3, with our own scripts for the force constants", "known_error": "In our test of r²SCAN near 300 K on 44 crystals that are bonded in three dimensions, it lay typically 13% above single crystals' measured values and 50% above polycrystals', and one in ten was off by a factor of 2."}, "notes": ["The conductivity is a mean over directions, for the perfect lattice as it is at 0 K, whether or not that survives to this temperature.", "The force constants were fitted to the forces in 28 randomly displaced supercells, with Born charges found by perturbation theory with r²SCAN.", "The strongest bonds set the cubic forces' share, which says little of a loosely held atom.", "The carriers' medians are weighted by the heat that each mode carries, and that of the free path needn't be the product of the other two. These medians follow whichever modes still carry the heat, so more scattering can raise them.", "Branches are counted from the lowest at each wavevector.", "The phonons' mesh has 90 wavevectors, and a listed mode's share of the heat is that of all its equivalent wavevectors together. The modes nearest Γ also stand for the longer waves that the mesh misses, so their shares, and those of the lowest frequencies, depend on the mesh.", "Tunnelling between branches is in the conductivity, and is left out of the shares of the heat and of the medians.", "The grains' walls are taken to scatter every phonon. The values by axis within one grain have the bulk crystal's tunnelling.", "An element's sites are numbered in the order in which the structure lists them.", "Wavevectors q are in the reciprocal axes of the conventional cell.", "The values leave out spin–orbit coupling.", "The remaining notes are on the crystal's structure and ground state.", "The gap in r²SCAN is typically 20 to 30% too narrow, by our tests."], "structure": {"origin_choice": 2, "cell": {"a": 11.868, "c": 10.301}, "sites": [["Al", "16f", 0.1229, 0, 0], ["Sn", "8e", 0, 0.25, 0.1565], ["B", "16h", 0, 0.0851, 0.7761], ["O", "16h", 0, 0.0138, 0.8801], ["O", "32i", 0.0957, 0.1276, 0.72], ["F", "16g", 0.2294, 0.4794, 0.875]], "relaxed_in": "r²SCAN", "starting_structure": "a measured one from the Crystallography Open Database"}, "values": {"conductivity_W_per_m_K": 2.2, "conductivity_by_axis_W_per_m_K": {"a": 2.1, "b": 2.1, "c": 2.2}, "isotopically_pure_conductivity_W_per_m_K": 2.2, "conductivity_in_100_nm_grains_W_per_m_K": 1.8, "conductivity_by_axis_within_one_100_nm_grain_W_per_m_K": {"a": 1.9, "b": 1.9, "c": 1.6}, "frequency_below_which_heat_is_carried_in_100_nm_grains_cm-1": {"50%": 69, "90%": 314}, "percent_of_heat_by_the_lowest_three_branches_in_100_nm_grains": 43, "lattice_thermal_diffusivity_mm2_per_s": 0.86, "isochoric_heat_capacity_MJ_per_m3_K": 2.52, "heat_carriers": {"median_free_path_nm": 18, "median_speed_km_per_s": 2.5, "median_lifetime_ps": 5.9, "percent_of_heat_capacity_that_carries_half_the_heat": 0.47}, "frequency_below_which_heat_is_carried_cm-1": {"50%": 64, "90%": 246}, "percent_of_heat_by_frequency_cm-1": {"0 to 50": 43, "50 to 100": 28, "100 to 150": 10, "150 to 200": 6, "200 to 250": 3, "250 to 300": 2, "300 to 350": 2, "350 to 400": 2, "over 400": 4}, "percent_of_heat_by_branch": {"1": 17, "2": 20, "3": 17, "4": 11, "5": 1, "6": 0, "7 to 156": 34}, "modes_that_carry_the_most_heat": [{"branch": 3, "at": "q = (0, 0, 1/5)", "equivalent_wavevectors": 2, "frequency_cm-1": 33, "speed_km_per_s": 4.8, "lifetime_ps": 37, "percent_of_heat": 9.2}, {"branch": 2, "at": "q = (1/3, 0, 0)", "equivalent_wavevectors": 4, "frequency_cm-1": 34, "speed_km_per_s": 3.3, "lifetime_ps": 15, "percent_of_heat": 6.1}, {"branch": 4, "at": "q = (1/3, 0, 0)", "equivalent_wavevectors": 4, "frequency_cm-1": 67, "speed_km_per_s": 5.2, "lifetime_ps": 6.0, "percent_of_heat": 6.1}, {"branch": 2, "at": "q = (1/3, 0, 1/5)", "equivalent_wavevectors": 8, "frequency_cm-1": 37, "speed_km_per_s": 2.6, "lifetime_ps": 14, "percent_of_heat": 5.3}, {"branch": 1, "at": "q = (1/3, 0, 0)", "equivalent_wavevectors": 4, "frequency_cm-1": 29, "speed_km_per_s": 2.7, "lifetime_ps": 18, "percent_of_heat": 5.0}, {"branch": 1, "at": "q = (0, 0, 1/5)", "equivalent_wavevectors": 2, "frequency_cm-1": 23, "speed_km_per_s": 3.4, "lifetime_ps": 38, "percent_of_heat": 4.6}, {"branch": 2, "at": "q = (0, 0, 1/5)", "equivalent_wavevectors": 2, "frequency_cm-1": 23, "speed_km_per_s": 3.4, "lifetime_ps": 38, "percent_of_heat": 4.6}, {"branch": 1, "at": "q = (1/3, 0, 1/5)", "equivalent_wavevectors": 8, "frequency_cm-1": 32, "speed_km_per_s": 1.7, "lifetime_ps": 14, "percent_of_heat": 2.3}], "heat_capacity_weighted_anharmonic_linewidth_percent_of_frequency": 2.9, "cubic_forces_at_classical_thermal_displacements_percent_of_harmonic": 17, "four_phonon_percent_of_heat_carrying_phonons_scattering": 12, "tunnelling_percent_of_conductivity": 32}, "ground_state": {"method": "r²SCAN", "program": "dft", "energy_above_hull_meV_per_atom": 0, "magnetic_order": "none"}, "notes_on_the_results": {"notes": ["The conductivity would be 10% higher without four-phonon scattering, and 1% higher in the relaxation-time approximation.", "Our own correction for the longest sound waves, which phono3py's mesh samples poorly, gives 11% of the conductivity.", "Tunnelling isn't calculated again for the mean values without four-phonon scattering, with one isotope of each element and in grains, but is held at 0.70 W/(m K).", "By the fitted force constants, the lowest optical mode at Γ is 67 cm⁻¹, moving the atoms mostly perpendicular to c, with 80% of its kinetic energy on Sn and 11% on O; and the lowest mode of the waves that double the cell, at the zone-boundary point q = (0, 0, 1), is 35 cm⁻¹, with 59% of its kinetic energy on Sn, 16% on O (10% on O2), 12% on Al and 10% on F. Under 40 cm⁻¹ the fit can be off by tens of cm⁻¹, and can hide a weak instability.", "A separate calculation of its harmonic spectrum, by frozen waves, found no imaginary mode at its own wavevectors."]}, "run_times": {"this_property": ["Drawing of randomly displaced supercells: 5 s on 4 vCPUs (AMD EPYC).", "r²SCAN single point, 32 runs: from 15 s (156 atoms, 2 k-points) to 68 s (260 atoms, 4 k-points) on 16 vCPUs (AMD EPYC), summing to 17 min.", "r²SCAN DFPT permittivity and Born charges with their ground state (52 atoms, 3×3×3 k-mesh, further k-points of its own for the field's response): 30 s on 16 vCPUs (AMD EPYC).", "phono3py and FourPhonon, phonon Boltzmann transport with three-phonon scattering and randomly sampled four-phonon processes, after a fit of force constants to given forces (52 atoms, 90 three-phonon q-points): 6.9 min on 16 vCPUs (AMD EPYC).", "Together these used 6.6 vCPU-hours."]}}